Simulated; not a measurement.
{"series": "Loss of H from NHₙI₃₋ₙ as a radical, in the gas", "what_changes": "the number of H ligands, n", "about": "These values are gathered from the members' own records, and the series may have further members that aren't given here. A pair of members is compared in the methods that have both. The methods disagree on it if two put it in opposite orders, each by more than any stated margin, and it's otherwise too close to tell if one is within that margin. Signs are counted likewise. A percentage is null where the mean size is within the margin. Agreement between methods doesn't show that they're right.", "quantities": [{"quantity": "the reaction's enthalpy at 298 K, in kJ/mol", "methods_and_checks": ["Single points, in Gaussian bases, on PBE0-D3(BJ) structures, with shared vibrational and spin–orbit terms. CCSD(T) is in a triple-zeta basis, with MP2's correction to quadruple zeta. A member may never have been made. The check that follows covers only the members that are marked as within it. On 36 measured main-group bond enthalpies (nearly all to H, halogens or alkyls, and none of them to Ga or In), ωB97M-V is off by a mean of 10 kJ/mol (3.1%), and passes the marks that were set beforehand."], "members": [{"member": "NHI2", "ωB97M-V": 364.7, "PBE0-D3(BJ)": 341.8, "r²SCAN-D4": 329.6, "ωB97M(2)": 360.4, "CCSD(T)": 358.6}, {"member": "NH2I", "ωB97M-V": 400.3, "PBE0-D3(BJ)": 382.6, "r²SCAN-D4": 373.9, "ωB97M(2)": 399.1, "CCSD(T)": 396.4}, {"member": "NH3", "ωB97M-V": 448.1, "PBE0-D3(BJ)": 435.4, "r²SCAN-D4": 430.3, "ωB97M(2)": 450.0, "CCSD(T)": 445.8}], "agreement": {"margin": 4.0, "all methods": {"on_each_member's_sign": {"agree": 3, "disagree": 0}, "on_each_pair's_order": {"agree": 3, "disagree": 0}}, "PBE0-D3(BJ) against ωB97M-V": {"on_each_member's_sign": {"agree": 3, "disagree": 0}, "on_each_pair's_order": {"agree": 3, "disagree": 0}, "mean_difference": -17.8, "mean_absolute_difference_as_percent_of_the_mean_size": 4.4, "mean_absolute_difference_in_changes_between_members_as_percent_of_their_mean_size": 12.2}, "r²SCAN-D4 against ωB97M-V": {"on_each_member's_sign": {"agree": 3, "disagree": 0}, "on_each_pair's_order": {"agree": 3, "disagree": 0}, "mean_difference": -26.4, "mean_absolute_difference_as_percent_of_the_mean_size": 6.5, "mean_absolute_difference_in_changes_between_members_as_percent_of_their_mean_size": 20.7}, "ωB97M(2) against ωB97M-V": {"on_each_member's_sign": {"agree": 3, "disagree": 0}, "on_each_pair's_order": {"agree": 3, "disagree": 0}, "mean_difference": -1.2, "mean_absolute_difference_as_percent_of_the_mean_size": 0.6, "mean_absolute_difference_in_changes_between_members_as_percent_of_their_mean_size": 7.4}, "CCSD(T) against ωB97M-V": {"on_each_member's_sign": {"agree": 3, "disagree": 0}, "on_each_pair's_order": {"agree": 3, "disagree": 0}, "mean_difference": -4.1, "mean_absolute_difference_as_percent_of_the_mean_size": 1.0, "mean_absolute_difference_in_changes_between_members_as_percent_of_their_mean_size": 4.6}}}, {"quantity": "the length of the bond that breaks, in Å", "methods_and_checks": ["Relaxed in PBE0-D3(BJ), in the DFT code. On 33 measured gas-phase bond lengths, PBE0-D3(BJ) is off by a mean of 0.009 Å (0.5%), and passes the marks that were set beforehand."], "members": [{"member": "NHI2", "PBE0-D3(BJ)": 1.019}, {"member": "NH2I", "PBE0-D3(BJ)": 1.016}, {"member": "NH3", "PBE0-D3(BJ)": 1.012}]}]}